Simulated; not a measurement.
{"series": "Ions by the loss of NMe2 from HfF₄₋ₙ(NMe2)ₙ, in the gas", "what_changes": "the number of F ligands that NMe2 replaces, n", "about": "These values are gathered from the members' own records, and the series may have further members that aren't given here. A pair of members is compared in the methods that have both. The methods disagree on it if two put it in opposite orders, each by more than any stated margin, and it's otherwise too close to tell if one is within that margin. Signs are counted likewise. A percentage is null where the mean size is within the margin. Agreement between methods doesn't show that they're right.", "quantities": [{"quantity": "the threshold at 0 K of dissociative attachment, with the electron on what is lost, in eV", "methods_and_checks": ["A threshold is the least energy that an electron has to bring for the parts at rest, with no barrier or resonance calculated, and a negative one means that the step gives out energy. Single points in PySCF, in a triple-zeta basis with diffuse functions (quadruple zeta for CCSD(T)), on ωB97X-D3(BJ) structures, with a shared spin–orbit shift and, unless the value is vertical, zero-point energy. A member may never have been made. Each ion has the lowest form that any start reached. Other isomers weren't searched for, and may lie lower. Thresholds of attachment aren't checked against measurements."], "members": [{"member": "e⁻ + HfF3(NMe2) → HfF3 + NMe2⁻", "ωB97M-V": 3.66, "PBE0-D3(BJ)": 3.58, "r²SCAN-D4": 3.5, "B2GP-PLYP-D3(BJ)": 3.73, "CCSD(T)": 3.65}, {"member": "e⁻ + HfF2(NMe2)2 → HfF2(NMe2) + NMe2⁻", "ωB97M-V": 3.58, "PBE0-D3(BJ)": 3.47, "r²SCAN-D4": 3.38, "B2GP-PLYP-D3(BJ)": 3.64}, {"member": "e⁻ + HfF(NMe2)3 → HfF(NMe2)2 + NMe2⁻", "ωB97M-V": 3.65, "PBE0-D3(BJ)": 3.52, "r²SCAN-D4": 3.43, "B2GP-PLYP-D3(BJ)": 3.71}, {"member": "e⁻ + Hf(NMe2)4 → Hf(NMe2)3 + NMe2⁻", "ωB97M-V": 3.69, "PBE0-D3(BJ)": 3.55, "r²SCAN-D4": 3.44, "B2GP-PLYP-D3(BJ)": 3.73}], "agreement": {"margin": 0.05, "all methods": {"on_each_member's_sign": {"agree": 4, "disagree": 0}, "on_each_pair's_order": {"agree": 2, "disagree": 0, "too_close_to_tell": 4}}, "PBE0-D3(BJ) against ωB97M-V": {"on_each_member's_sign": {"agree": 4, "disagree": 0}, "on_each_pair's_order": {"agree": 2, "disagree": 0, "too_close_to_tell": 4}, "mean_difference": -0.115, "mean_absolute_difference_as_percent_of_the_mean_size": 3.2, "mean_absolute_difference_in_changes_between_members_as_percent_of_their_mean_size": 58.8}, "r²SCAN-D4 against ωB97M-V": {"on_each_member's_sign": {"agree": 4, "disagree": 0}, "on_each_pair's_order": {"agree": 2, "disagree": 0, "too_close_to_tell": 4}, "mean_difference": -0.208, "mean_absolute_difference_as_percent_of_the_mean_size": 5.7, "mean_absolute_difference_in_changes_between_members_as_percent_of_their_mean_size": 85.3}, "B2GP-PLYP-D3(BJ) against ωB97M-V": {"on_each_member's_sign": {"agree": 4, "disagree": 0}, "on_each_pair's_order": {"agree": 3, "disagree": 0, "too_close_to_tell": 3}, "mean_difference": 0.0575, "mean_absolute_difference_as_percent_of_the_mean_size": 1.6, "mean_absolute_difference_in_changes_between_members_as_percent_of_their_mean_size": 26.5}}}, {"quantity": "the threshold at 0 K of dissociative ionisation, in eV", "methods_and_checks": ["A threshold is the least energy that an electron has to bring for the parts at rest, with no barrier or resonance calculated, and a negative one means that the step gives out energy. Single points in PySCF, in a triple-zeta basis with diffuse functions (quadruple zeta for CCSD(T)), on ωB97X-D3(BJ) structures, with a shared spin–orbit shift and, unless the value is vertical, zero-point energy. A member may never have been made. Each ion has the lowest form that any start reached. Other isomers weren't searched for, and may lie lower. The check that follows covers only the members that are marked as within it. On 16 measured thresholds of dissociative ionisation (of halomethanes, three hydrides and three carbonyls), ωB97M-V is off by a mean of 0.25 eV (2.1%), which passes the limit of 3% that was set beforehand, as do its trends."], "members": [{"member": "e⁻ + HfF3(NMe2) → HfF3⁺ + NMe2 + 2 e⁻", "ωB97M-V": 12.12, "PBE0-D3(BJ)": 12.03, "r²SCAN-D4": 11.95, "B2GP-PLYP-D3(BJ)": 12.25, "CCSD(T)": 12.19}, {"member": "e⁻ + HfF2(NMe2)2 → HfF2(NMe2)⁺ + NMe2 + 2 e⁻", "ωB97M-V": 10.85, "PBE0-D3(BJ)": 10.71, "r²SCAN-D4": 10.64, "B2GP-PLYP-D3(BJ)": 10.91}, {"member": "e⁻ + HfF(NMe2)3 → HfF(NMe2)2⁺ + NMe2 + 2 e⁻", "ωB97M-V": 10.08, "PBE0-D3(BJ)": 9.9, "r²SCAN-D4": 9.85, "B2GP-PLYP-D3(BJ)": 10.09}, {"member": "e⁻ + Hf(NMe2)4 → Hf(NMe2)3⁺ + NMe2 + 2 e⁻", "ωB97M-V": 9.38, "PBE0-D3(BJ)": 9.19, "r²SCAN-D4": 9.09, "B2GP-PLYP-D3(BJ)": 9.36}], "agreement": {"margin": 0.05, "all methods": {"on_each_member's_sign": {"agree": 4, "disagree": 0}, "on_each_pair's_order": {"agree": 6, "disagree": 0}}, "PBE0-D3(BJ) against ωB97M-V": {"on_each_member's_sign": {"agree": 4, "disagree": 0}, "on_each_pair's_order": {"agree": 6, "disagree": 0}, "mean_difference": -0.15, "mean_absolute_difference_as_percent_of_the_mean_size": 1.4, "mean_absolute_difference_in_changes_between_members_as_percent_of_their_mean_size": 3.8}, "r²SCAN-D4 against ωB97M-V": {"on_each_member's_sign": {"agree": 4, "disagree": 0}, "on_each_pair's_order": {"agree": 6, "disagree": 0}, "mean_difference": -0.225, "mean_absolute_difference_as_percent_of_the_mean_size": 2.1, "mean_absolute_difference_in_changes_between_members_as_percent_of_their_mean_size": 4.2}, "B2GP-PLYP-D3(BJ) against ωB97M-V": {"on_each_member's_sign": {"agree": 4, "disagree": 0}, "on_each_pair's_order": {"agree": 6, "disagree": 0}, "mean_difference": 0.045, "mean_absolute_difference_as_percent_of_the_mean_size": 0.5, "mean_absolute_difference_in_changes_between_members_as_percent_of_their_mean_size": 5.6}}}, {"quantity": "the threshold at 0 K of dissociative attachment, with the electron on what remains, in eV", "methods_and_checks": ["A threshold is the least energy that an electron has to bring for the parts at rest, with no barrier or resonance calculated, and a negative one means that the step gives out energy. Single points in PySCF, in a triple-zeta basis with diffuse functions (quadruple zeta for CCSD(T)), on ωB97X-D3(BJ) structures, with a shared spin–orbit shift and, unless the value is vertical, zero-point energy. A member may never have been made. Each ion has the lowest form that any start reached. Other isomers weren't searched for, and may lie lower. Thresholds of attachment aren't checked against measurements."], "members": [{"member": "e⁻ + HfF3(NMe2) → HfF3⁻ + NMe2", "ωB97M-V": 2.88, "PBE0-D3(BJ)": 2.85, "r²SCAN-D4": 2.88, "B2GP-PLYP-D3(BJ)": 2.96, "CCSD(T)": 2.84}, {"member": "e⁻ + HfF2(NMe2)2 → HfF2(NMe2)⁻ + NMe2", "ωB97M-V": 3.31, "PBE0-D3(BJ)": 3.23, "r²SCAN-D4": 3.22, "B2GP-PLYP-D3(BJ)": 3.36}, {"member": "e⁻ + HfF(NMe2)3 → HfF(NMe2)2⁻ + NMe2", "ωB97M-V": 3.75, "PBE0-D3(BJ)": 3.62, "r²SCAN-D4": 3.59, "B2GP-PLYP-D3(BJ)": 3.77}, {"member": "e⁻ + Hf(NMe2)4 → Hf(NMe2)3⁻ + NMe2", "ωB97M-V": 4.04, "PBE0-D3(BJ)": 3.85, "r²SCAN-D4": 3.76, "B2GP-PLYP-D3(BJ)": 3.98}], "agreement": {"margin": 0.05, "all methods": {"on_each_member's_sign": {"agree": 4, "disagree": 0}, "on_each_pair's_order": {"agree": 6, "disagree": 0}}, "PBE0-D3(BJ) against ωB97M-V": {"on_each_member's_sign": {"agree": 4, "disagree": 0}, "on_each_pair's_order": {"agree": 6, "disagree": 0}, "mean_difference": -0.107, "mean_absolute_difference_as_percent_of_the_mean_size": 3.1, "mean_absolute_difference_in_changes_between_members_as_percent_of_their_mean_size": 13.5}, "r²SCAN-D4 against ωB97M-V": {"on_each_member's_sign": {"agree": 4, "disagree": 0}, "on_each_pair's_order": {"agree": 6, "disagree": 0}, "mean_difference": -0.133, "mean_absolute_difference_as_percent_of_the_mean_size": 3.8, "mean_absolute_difference_in_changes_between_members_as_percent_of_their_mean_size": 23.2}, "B2GP-PLYP-D3(BJ) against ωB97M-V": {"on_each_member's_sign": {"agree": 4, "disagree": 0}, "on_each_pair's_order": {"agree": 6, "disagree": 0}, "mean_difference": 0.0225, "mean_absolute_difference_as_percent_of_the_mean_size": 1.5, "mean_absolute_difference_in_changes_between_members_as_percent_of_their_mean_size": 11.5}}}]}